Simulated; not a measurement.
{"formula": "La6Ge2RuS14", "space_group": "P3", "property": "piezoelectric response", "method": {"name": "r²SCAN, from the Berry phases and stresses of strained cells, the Born charges and the vibrations at Γ, at 0 K", "program": "dft", "known_error": "In our tests of r²SCAN on three crystals like wurtzite, d₃₃ was 2 to 20% from the measured one, and a soft crystal's coefficients, or those whose electrons' and atoms' parts largely cancel, can be much further off."}, "notes": ["The coefficients are the independent ones of one domain, in Voigt's notation, with x along a and y in the plane of a and b. e is for a held strain, and d for a free crystal. Both change sign in the inverted crystal.", "The remaining notes are on the crystal's structure and ground state.", "The gap in r²SCAN is typically 20 to 30% too narrow, by our tests."], "values": {"largest_longitudinal_e_C_per_m2": 0.37, "largest_longitudinal_d_pC_per_N": 10.9, "largest_shear_d_pC_per_N": 14.9, "size_of_hydrostatic_d_pC_per_N": 2.6, "largest_longitudinal_g_mV_m_per_N": 62.1, "largest_thickness_coupling_k2_percent": 0.9, "largest_shear_thickness_coupling_k2_percent": 3.4, "largest_clamped_film_e31f_C_per_m2": 0.72, "largest_harvesting_figure_GPa": 3.1, "e_C_per_m2": {"e11": 0.0, "e14": 0.04, "e15": 0.2, "e22": -0.03, "e31": 0.53, "e33": -0.37}, "d_pC_per_N": {"d11": 0.0, "d14": 1.1, "d15": 5.7, "d22": -0.4, "d31": 6.7, "d33": -10.9}, "elastic_constants_GPa": {"C11": 111, "C12": 38.9, "C13": 43.9, "C33": 88.5, "C44": 35.6, "C14": -0.5, "C15": -0.4}}, "structure": {"cell": {"a": 10.315, "c": 5.864}, "sites": [["La", "3d", 0.0202, 0.4605, 0], ["La", "3d", 0.3117, 0.2078, 0.4952], ["Ge", "1a", 0, 0, 0.9176], ["Ge", "1b", "1/3", "2/3", 0.4128], ["Ru", "1c", "2/3", "1/3", 0.265], ["S", "1a", 0, 0, 0.289], ["S", "1b", "1/3", "2/3", 0.7844], ["S", "3d", 0.0799, 0.2266, 0.7713], ["S", "3d", 0.1902, 0.7502, 0.2666], ["S", "3d", 0.432, 0.2476, 0.0355], ["S", "3d", 0.513, 0.098, 0.4875]], "relaxed_in": "r²SCAN", "starting_structure": "a guess, made by putting other elements into another crystal's structure, and relaxing or resizing it with learned potentials"}, "ground_state": {"method": "r²SCAN", "program": "dft", "energy_above_hull_meV_per_atom": 0, "magnetic_order": "none"}, "notes_on_the_results": {"notes": ["The longitudinal e is largest in size along c, at −0.37 C/m². Of that, −0.18 comes from the electrons with the atoms held, and −0.19 from the atoms' shifts, to which the vibration at 92 cm⁻¹ (31% La, 31% S, 27% Ru and 12% Ge, by kinetic energy) gives −0.34.", "A plate's most nearly longitudinal thickness vibration has a coupling k² of up to 0.9%, with the plate's normal along c. Along it, the static permittivity with the cell held is 18.5, and the stiffness against stretching is 89 GPa. A shear thickness vibration's k² is up to 3.4%, with the normal along (x, y, z) = (0.00, −0.53, 0.85). Its motion is along (x, y, z) = (0.04, 0.78, 0.62), with an e of 0.39 C/m² in size and a stiffness at zero field of 28.3 GPa. The static permittivity along that normal is 17.6.", "In a film that its substrate holds in the plane, the transverse coefficient e₃₁,f, which is the charge on its faces for a stretch in the plane, is up to 0.72 C/m² in size, with the film's normal along c. With that normal, e₃₁,f is +0.71 C/m² for any stretch in the plane. Of the +0.71, +0.17 comes from the electrons with the atoms held, and +0.54 from the atoms' shifts, to which the vibration at 52 cm⁻¹ (82% La and 15% S, by kinetic energy) gives +0.39. The harvesting figure e₃₁,f²/ε is up to 3.1 GPa, with the normal along c, where the film's relative permittivity is 18.7.", "In size, the largest longitudinal d is 10.9 pC/N, along c. The largest voltage coefficient g of a plate with electrodes on its faces, which is d over the free crystal's permittivity, both along its normal, is 62.1 mV m/N, along c. The largest shear coefficient of any cut is 14.9 pC/N in size, with the field along (x, y, z) = (0.00, −0.54, 0.84), and the shear in a plane that contains the field. The hydrostatic coefficient, which is the polarisation that an equal pressure on all sides gives, is 2.6 pC/N in size. For a field along the polar axis, in whichever sense gives the larger result, the least of the three principal strain coefficients is −6.7 pC/N."]}, "run_times": {"this_property": ["r²SCAN DFPT Γ-point phonons, permittivity and Born charges with their ground state (23 atoms, 36 k-points, further k-points of its own for the field's response): 3.6 min on 16 vCPUs (Intel Xeon).", "r²SCAN single point with Berry-phase polarisation, 5 runs (23 atoms, 96 k-points): 23 to 84 s each on 16 vCPUs, summing to 4.7 min.", "Together these used 2.2 vCPU-hours."]}}